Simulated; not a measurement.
{"formula": "Ba2Au4SnBi3", "space_group": "P-4m2", "property": "Mössbauer parameters", "of": {"nucleus": "197Au"}, "method": {"name": "r²SCAN+rVV10", "program": "dft", "known_error": "Those of linear gold(I) were 11 to 38% too small, and those of square-planar gold(III) up to 1.9 mm/s off, most of all where the measured one is near zero."}, "notes": ["Spin–orbit coupling is left out, which can move the gradients at and beside Au, Sn and Bi. In our tests it moved some heavy elements' by next to nothing, and Bi's in Bi₂Se₃ by over half.", "The line was fitted to shifts from −1.47 to +2.45 mm/s, so one outside that range may be further off."], "caution": "Some of these results are doubtful; see the notes after them.", "structure": {"cell": {"a": 4.998, "c": 11.168}, "sites": [["Ba", "2g", 0, 0.5, 0.2387], ["Au", "1a", 0, 0, 0], ["Au", "1b", 0.5, 0.5, 0], ["Au", "2g", 0, 0.5, 0.6221], ["Sn", "1c", 0.5, 0.5, 0.5], ["Bi", "1d", 0, 0, 0.5], ["Bi", "2g", 0, 0.5, 0.8719]], "relaxed_in": "r²SCAN+rVV10", "starting_structure": "a calculated one from the Alexandria database"}, "values": {"sites": {"Au1": {"isomer_shift_mm_per_s": null, "quadrupole_splitting_mm_per_s": -0.53, "Vzz_1e21_V_per_m2": -4.99, "asymmetry": 0, "Vzz_axis": "along c"}, "Au2": {"isomer_shift_mm_per_s": null, "quadrupole_splitting_mm_per_s": -0.5, "Vzz_1e21_V_per_m2": -4.68, "asymmetry": 0, "Vzz_axis": "along c"}, "Au3": {"isomer_shift_mm_per_s": null, "quadrupole_splitting_mm_per_s": 0.27, "Vzz_1e21_V_per_m2": 2.44, "asymmetry": 0.57, "Vzz_axis": "at right angles to c"}}}, "ground_state": {"method": "r²SCAN+rVV10", "program": "dft", "energy_above_hull_meV_per_atom": 26, "magnetic_order": "none"}, "notes_on_the_results": {"notes": ["The parameters are for atoms at rest. Velocities are for the γ ray of 77.3 keV. The splitting has the sign of eQVzz, for the ground level's tabulated quadrupole moment Q of +547 mb (Stone, IAEA, INDC(NDS)-0833, 2021). A site's number counts its element's sites in the structure's order.", "At Au1 the isomer shift comes out as +2.49 mm/s.", "At Au2 the isomer shift comes out as +2.59 mm/s.", "At Au3 the isomer shift comes out as +3.04 mm/s.", "At Au3, a coarser mesh of k-points changes the quadrupole splitting by 0.02 mm/s.", "By Löwdin's projections in the DFT code, Au1's d orbitals hold 9.72 electrons, and dxy + dx²−y² − (dxz + dyz)/2 − dz² is +0.01, with z along the axis of Vzz; Au2's d orbitals hold 9.72 electrons, and dxy + dx²−y² − (dxz + dyz)/2 − dz² is 0.00, with z along the axis of Vzz; Au3's d orbitals hold 9.64 electrons, and dxy + dx²−y² − (dxz + dyz)/2 − dz² is −0.01, with z along the axis of Vzz. These counts move charge from anions to cations, so they compare only between sites with like neighbours, and to about 0.03 electron. A positive imbalance makes Vzz more positive, but uneven p orbitals, which aren't counted, often outweigh it.", "The isomer shift is against a source in Pt, from the density at the nucleus by a straight line that is fitted to the measured shifts of 12 sites. It misses those by nearly a fifth of their range, so the shift isn't given as a value."]}, "run_times": {"this_property": ["r²SCAN+rVV10 single point with electric field gradients (10 atoms, 1,440 k-points): 2.9 min on 4 vCPUs (Intel Xeon).", "r²SCAN+rVV10 single point with electric field gradients on a coarser k-mesh as a check (10 atoms, 648 k-points): 97 s on 4 vCPUs (Intel Xeon).", "r²SCAN+rVV10 single point (10 atoms, 294 k-points): 59 s on 4 vCPUs (AMD EPYC).", "Together these used 22 vCPU-minutes."]}}